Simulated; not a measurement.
{"formula": "LaInGe", "space_group": "Cmcm", "property": "plasma frequency and Fermi velocity", "method": {"name": "r²SCAN", "program": "The DFT code and BoltzTraP2 26.3.1", "known_error": "In our tests on 28 metals, its plasma frequencies missed the measured ones by 13% in the median and were mostly too high, most of all in the magnets Fe and FeSn, at 1.7 and 2.6 times the measured."}, "notes": ["BoltzTraP2 interpolated the bands from 1515 irreducible k-points. The sums over the Fermi surface are at 300 K, without spin–orbit coupling. The plasma frequency is Drude's, unscreened. All electrons are taken to have one mean free path λ, which isn't calculated. Correlations that make electrons heavier are left out."], "structure": {"cell": {"a": 4.499, "b": 11.034, "c": 6.239}, "sites": [["La", "4c", 0, 0.3153, 0.25], ["In", "4a", 0, 0, 0], ["Ge", "4c", 0, 0.6148, 0.25]], "relaxed_in": "r²SCAN", "starting_structure": "a calculated one from the Alexandria database"}, "values": {"plasma_frequency_eV": 3.28, "rms_fermi_velocity_1e5_m_per_s": 5.52, "resistivity_times_mean_free_path_1e-16_ohm_m2": 27.0, "lowest_plasma_frequency_eV": 2.61, "highest_plasma_frequency_eV": 3.6, "resistivity_times_mean_free_path_along_best_axis_1e-16_ohm_m2": 22.2, "resistivity_times_mean_free_path_along_worst_axis_1e-16_ohm_m2": 41.2}, "ground_state": {"method": "r²SCAN", "program": "dft", "energy_above_hull_meV_per_atom": 46, "magnetic_order": "none"}, "notes_on_the_results": {"notes": ["The plasma frequency is 3.60 eV along c, 3.55 along a and 2.61 along b, with a root mean square of 3.28. On their own k-mesh, these sums have 0.35 states per eV and atom at the Fermi level.", "The resistivity times λ is 22.2 × 10⁻¹⁶ Ω m² along a, 24.0 along c and 41.2 along b, with a harmonic mean of 27.0."]}, "run_times": {"this_property": ["r²SCAN single point with band energies (6 atoms, 300 k-points, bands at 102 k-points): 14 s on 4 vCPUs (AMD EPYC).", "r²SCAN single point with band energies, 6 runs (6 atoms, 300 k-points): from 8 s (bands at 235 k-points) to 18 s (bands at 1,515 k-points) on 16 vCPUs (AMD EPYC), summing to 72 s.", "BoltzTraP2, band interpolation and Boltzmann transport, 4 runs (6 atoms, 4 bands): from 4 s (102 irreducible k-points) to 16 s (1,515 irreducible k-points) on 4 vCPUs (AMD EPYC), summing to 30 s.", "Together these used 22 vCPU-minutes."]}}